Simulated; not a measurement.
{"material": "amorphous TiO₂ on SiGe", "family": "amorphous insulators on silicon, germanium and other cubic channels", "design": {"channel": "SiGe", "host": "Ti", "guest": null, "share": 0.2, "nitrogen": 0}, "what": "band alignment of amorphous TiO₂ and SiGe(001), as the mean of 10 stacks", "method": "A stack is periodic, with two abrupt interfaces on SiGe(001), and has no native oxide, interlayer or hydrogen. No fixed charge is added. The insulator has just enough extra anions to take the electrons of the faces' cut bonds. The channel is an unstrained, ordered cell of eight atoms, and not a random alloy. The insulator was melted and quenched between the faces by the learned potential PET-MAD, with every mass set to 25 u, under restraints that keep the channel whole, its back bonds free of anions, the anions apart and the film unpolarised. Then r²SCAN relaxed it for up to about eight steps at one k-point, with the channel's inner planes held, and lined up the two sides by the potentials at their atoms. The insulator's edges are medians over 6 cells of the glass alone, which PET-MAD quenched and r²SCAN relaxed. They are from PBE0 with 1/ε∞ of exact exchange, in one snapshot of PET-MAD's zero-point and 300 K vibrations. The channel's edges are HSE06's at r²SCAN's lattice, with the valence edge raised as spin–orbit coupling raises r²SCAN's. The code is our DFT code, but for the channel's lattice and spin–orbit shift and the glass's ε∞, which are VASP's. VASP is version 6.6.1, in our patched build r9 for the channel, and our patched build r10 for the permittivity. Stacks and cells of the glass are tested by their structures, with limits of our own, and those that fail are left out of the means. A stack fails if no chain of bonds leads through its insulator, if it holds a molecule of N₂, or if it partly crystallised. A cell of the glass fails for either of the last two reasons, and also counts as partly crystallised if neighbouring cations' bond-order vectors q₆ overlap by over 0.5 on average. One with a bond between two anions is also run in r²SCAN on 2×2×2 k-points, and fails unless it has a gap of at least 0.5 eV there. Any that fail several tests are counted under only one. The method's own check against measurements was made without these tests. In 4 of the 6 cells of the glass that count, the conduction edge passes over a different number of empty levels in the snapshot than at rest, so its shift with the vibrations is partly a change of level. PET-MAD gives forces in two ways, as the gradient of its energy and by a quicker direct prediction, which needn't agree with it. The glass alone was quenched with the gradient. The stacks, and the glasses in the method's own check against measurements, were quenched with the direct forces. On average, the middles of the stacks' films are 101% as dense as the glass. The optical permittivity is from r²SCAN in VASP.", "check_against_measurements": {"summary": "This method failed its check, against internal photoemission from one group on 12 channels and photoemission from seven groups on silicon. Between channels, a change in the insulator's conduction edge over the channel's valence edge was 0.68 eV off (root mean square), where 0.5 was allowed and predicting no change gives 0.70. A change of insulator was 0.69 eV off for electrons, against 0.64, and 0.87 for holes, against 0.92. Without silica, both were about twice as far off as predicting no change. Against internal photoemission, the conduction edges of insulators other than silica lay 0.5 eV too low on silicon, on average, and 0.5 eV too high on germanium. Barriers for holes were 0.7 eV too high on average, and Al₂O₃'s and HfO₂'s on silicon 0.9 to 2.3 eV too high. Nine of the alloy channels weren't compared, SiGe among them. The channel's gap, which the barrier for electrons subtracts, is unchecked, as are the density, the permittivity and the bonds.", "properties": {}}, "caveats": ["The potential feels no long-range field, and it sets where the ions near the interface end up, and so the interface's dipole. Melting eight pairs again in r²SCAN moved their mean barriers by up to 0.7 eV, and the standard errors leave that out.", "A stack has a gap if r²SCAN gives it over 0.3 eV at its one k-point. The others are averaged in, and the mean is unsound if they are the majority.", "By our own rule, a cell is partly crystallised if its cations' strongest Bragg peak is over half a perfect crystal's. Glassy ones have 0.15 to 0.4 of it, and some lie between.", "The hybrid's gaps of these glasses can miss those of real films by about 2 eV either way. Silica's is 9.9 eV against a measured 8.9 (Afanas'ev and Stesmans, 2000)."], "percent_of_stacks_with_a_gap": 90.0, "channel_gap_ev": 0.881, "values": {"electron_barrier_ev": 0.587, "hole_barrier_ev": 3.348, "insulator_gap_ev": 4.816, "density_g_cm3": 3.211, "optical_permittivity": 4.547}, "standard_errors_of_sampling": {"electron_barrier_ev": 0.093, "hole_barrier_ev": 0.104, "insulator_gap_ev": 0.05, "density_g_cm3": 0.07, "optical_permittivity": 0.113}, "standard_deviation_between_stacks_ev": 0.281, "with_the_glass_edges_from": {"r2scan": {"electron_barrier_ev": -0.158, "hole_barrier_ev": 2.596}, "hse06": {"electron_barrier_ev": 0.385, "hole_barrier_ev": 3.235}, "dielectric_dependent_pbe0_at_rest": {"electron_barrier_ev": 0.638, "hole_barrier_ev": 3.469}}, "tests_of_the_structures": {"stacks": {"calculated": 10, "passed": 10}, "cells_of_the_glass": {"calculated": 6, "passed": 6}}, "definitions": "The barrier for holes is the channel's valence edge less the insulator's, and that for electrons is the insulator's conduction edge less the channel's. By our own rule, the glass's valence edge passes over one filled level for every 20 anions, which in oxides usually puts it 0.2 to 0.7 eV under the highest, and with nitrogen can put it further. Its conduction edge passes over up to as many empty levels that are spread over fewer than ten atoms.", "run_times": ["r²SCAN and HSE06 on the channel's crystal in our DFT code (8 atoms): 40 s on 16 vCPUs (AMD EPYC).", "melt and quench of the insulator on the channel with PET-MAD, 10 runs (224 atoms): 685 to 1,403 s each on 16 vCPUs (AMD EPYC, Intel Xeon).", "r²SCAN relaxation of the stack in our DFT code, 10 runs (224 atoms): 160 to 587 s each on 16 vCPUs (AMD EPYC, Intel Xeon).", "melt, quench and vibrations of the glass with PET-MAD, on its energy's gradient, 6 runs (105 atoms): 2,261 to 3,244 s each on 4 vCPUs (Intel Xeon).", "r²SCAN relaxation of the glass in our DFT code, 6 runs (105 atoms): 160 to 539 s each on 16 vCPUs (AMD EPYC).", "levels of the glass in our DFT code, once with HSE06 and twice with dielectric-dependent PBE0, 6 runs (105 atoms): 272 to 1,364 s each on 16 vCPUs (AMD EPYC, Intel Xeon)."]}